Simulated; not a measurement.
{"formula": "BP", "space_group": "P6_3mc", "property": "point defect", "of": {"defect": "Si on P's site"}, "method": {"name": "HSE06 supercell at one k-point, with the atoms held where r²SCAN left them after a search in PBEsol, and corrected for its size", "program": "VASP 6.6.1, with our DFT code for the band gap and the permittivities, our DFT code for the step to the valence-band top, and pydefect 0.10.1 for the correction", "known_error": "Only two deep acceptors' levels were checked, which were 0.06 and 0.13 eV deeper than measured. Any check of this hybrid's levels against measurement, here or in the notes, used r²SCAN's step from the supercell's highest filled level to the valence-band top. None was repeated with the hybrid's own step, which is used here. That step is calculated in our DFT code, and is taken to be the same in VASP."}, "notes": ["Charges from +1 to −1 were calculated, in a supercell of 72 atoms whose images lie 9.6 Å apart. There, at one mean-value k-point, away from Γ, VASP relaxed six defect structures with PBEsol, and then, with r²SCAN, the best at each charge that the defect held. A relaxation stops, often at its first step in the second functional, once it is predicted to gain under 4 meV more in the first or 8 meV in the second, and that gain is counted. One that runs out of steps may have up to 50 meV left. The size correction (after Kumagai and Oba) uses a static permittivity of 8.6 to 9.1 by axis.", "Only the nearest neighbours are listed, so longer bonds may be left out.", "A shallow level's depth isn't the hybrid's own, since the model takes its mass and permittivity from the study in r²SCAN.", "The remaining notes are on the crystal's structure and ground state.", "A real form can lie above another if it is made at high pressure or temperature. DFT can also misrank two forms, as r²SCAN puts rutile above anatase, and hcp Co above bcc.", "The gap in r²SCAN is typically 20 to 30% too narrow, by our tests."], "values": {"host_band_gap_eV": 1.71, "stable_charges": [0, -1], "transition_levels": [{"charges": "0/-1", "above_valence_band_eV": 0.08, "below_conduction_band_eV": 1.63, "kind": "shallow acceptor"}]}, "structure": {"cell": {"a": 3.191, "c": 5.295}, "sites": [["B", "2b", "1/3", "2/3", 0], ["P", "2b", "1/3", "2/3", 0.3742]], "relaxed_in": "r²SCAN", "starting_structure": "a calculated one from the Materials Project"}, "ground_state": {"method": "r²SCAN", "program": "our DFT code", "energy_above_hull_meV_per_atom": 14, "magnetic_order": "none"}, "notes_on_the_results": {"notes": ["VASP then ran HSE06 on two of the defect's structures and on the perfect cell, with the atoms held. Those are the states that were stable in r²SCAN or might become so, and the hybrid hasn't tested any other charge. The valence-band top is the perfect cell's highest level, moved by HSE06's own step from its k-point to the true top, and the gap of 1.7 eV is HSE06's by our DFT code. The step from the perfect cell's highest filled level to the valence-band top is 0.58 eV, by two HSE06 runs in our DFT code on r²SCAN's structures: the perfect supercell at its one k-point, and the crystal's own cell on a k-mesh. Having only one k-point shifts that level, usually downwards through the exact exchange, and counting the step from it cancels that error.", "As the Fermi level rises through the gap, the defect's charge goes from 0 to −1. (0/−1) is shallow: no deeper state of its hole was found, and a hydrogen-like model with a calculated band mass of 0.44 free-electron masses binds it by roughly 0.077 eV. No positive state was found to be stable in the gap.", "Counting from the valence-band top, the study from r²SCAN's energies, in the same gap, has (0/−1) shallow, about 0.077 eV from the valence-band top by a hydrogen-like model.", "At a charge of −1, it has 4 B at 2.00 to 2.03 Å, where P had 4 B at 1.96 Å.", "The remaining notes are on the crystal's structure and ground state.", "The crystal lies 14 meV per atom above another structure of this formula, a measured one (COD 9008835) in space group F-43m."]}, "run_times": {"this_property": ["Our DFT code, r²SCAN single point (4 atoms, 245 k-points): 3 s on 4 vCPUs (Intel Xeon 6975P-C).", "Our DFT code, HSE06 single point with band energies (4 atoms, 405 k-points, bands at 1 k-point): 20 s on 16 vCPUs (Intel Xeon).", "Our DFT code, r²SCAN single point with band energies (4 atoms, 486 k-points, bands at 4 k-points): 3 s on 4 vCPUs (Intel Xeon 6975P-C).", "Our DFT code, r²SCAN DFPT Γ-point phonons, permittivity and Born charges with their ground state (4 atoms, 405 k-points, further k-points of its own for the field's response): 23 s on 4 vCPUs (Intel Xeon).", "pydefect, finite-size charge corrections, 7 runs: 2 s each on 4 vCPUs, summing to 14 s.", "Our DFT code, HSE06 single point of the perfect supercell for the step to the valence-band top (72 atoms, 1 k-point): 15 s on 16 vCPUs (Intel Xeon).", "Our DFT code, HSE06 single point with band edges for the step to the valence-band top (4 atoms, 405 k-points): 10 s on 16 vCPUs (Intel Xeon).", "Its runs, timed or not, include those on the perfect crystal, and the semilocal search for the defect's structures."]}}